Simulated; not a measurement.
{"formula": "Cs2BaCeSe4", "space_group": "P2/m", "property": "spin–orbit splittings at the band edges", "method": {"name": "r²SCAN with spin–orbit coupling", "program": "dft", "known_error": "In our tests on 11 semiconductors with no atom heavier than tellurium, r²SCAN's split-off energies were typically 5% under the measured ones (in Carrier and Wei, arXiv:cond-mat/0403409), while its gaps are usually too narrow, and its spin splittings have had only one test against measurement (Sakano et al., arXiv:1205.3005)."}, "notes": ["The bands, and so the gap, were made self-consistent with spin–orbit coupling, with no atom moved.", "The crystal has an inversion, which with time reversal keeps every level twofold, so no band's spins are split.", "Coordinates of k are in the reciprocal axes of the conventional cell.", "The remaining notes are on the crystal's structure and ground state.", "r²SCAN leaves the 4f electron of trivalent Ce at the Fermi level, which can make an insulator a metal. A partly filled 4f shell has several states in r²SCAN, and a calculation can end in one that is up to 0.1 eV per atom above the lowest."], "caution": "The crystal's structure or ground state is in some doubt; see the notes after the results.", "structure": {"cell": {"a": 7.921, "b": 4.488, "c": 8.658, "beta": 107.26}, "sites": [["Cs", "1a", 0, 0, 0], ["Cs", "1e", 0.5, 0.5, 0], ["Ba", "1f", 0, 0.5, 0.5], ["Ce", "1g", 0.5, 0, 0.5], ["Se", "2m", 0.2704, 0, 0.6955], ["Se", "2n", 0.2976, 0.5, 0.3118]], "relaxed_in": "r²SCAN+rVV10", "starting_structure": "a calculated one from the Alexandria database"}, "values": {"r²SCAN_gap_without_the_coupling_eV": 0.81, "r²SCAN_gap_with_the_coupling_eV": 0.67, "valence_top_at": "zone-boundary point k = (0.5, 0, −0.5)", "conduction_bottom_at": "zone-boundary point k = (0, 0.5, 0.5)", "valence_spin_splitting_meV": 0, "valence_spin_splitting_coefficient_α_eV_Å": 0, "conduction_spin_splitting_meV": 0, "conduction_spin_splitting_coefficient_α_eV_Å": 0}, "ground_state": {"method": "r²SCAN+rVV10", "program": "dft", "energy_above_hull_meV_per_atom": 30, "magnetic_order": "none"}, "notes_on_the_results": {"notes": ["Without the coupling, neither edge is a threefold level that lies clear of the other bands, so no split-off energy is given.", "The remaining notes are on the crystal's structure and ground state.", "At its size, the gap in r²SCAN+rVV10 is typically 20 to 40% too narrow, by our tests, and can be under half the real one.", "Its Ce comes out tetravalent, with no moment, which is doubtful in a compound without N, O, F or Cl: in our tests Ce was trivalent in all 30 such compounds that had a gap and a measured structure, though most of their formulas ask for that. So the real crystal, if it exists, may have moments on Ce, and then a narrower gap or none, whatever the method's usual error."]}, "run_times": {"this_property": ["r²SCAN single point, 2 runs (8 atoms): 9 s (32 k-points) and 24 s (140 k-points) on 4 vCPUs (Intel Xeon).", "r²SCAN single point with band energies (8 atoms, 80 k-points, bands at 139 k-points): 11 s on 16 vCPUs (Intel Xeon).", "r²SCAN single point with band energies (8 atoms, 80 k-points, bands at 25 k-points): 20 s on 4 vCPUs (Intel Xeon).", "r²SCAN+SOC single point with band energies (8 atoms, 50 k-points, with a search for the band edges over many further k-points): 18 s on 16 vCPUs (Intel Xeon).", "Together these used 11 vCPU-minutes."]}}